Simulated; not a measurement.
{"property": "capture of carriers at a defect's level", "host": "silicon", "formula": "Si", "space_group": "Fd-3m", "defect": "an interstitial Mo", "symbol": "Mo_i", "level": "(+1/0)", "series": ["Capture at the levels of Mo_i in silicon", "Capture at the (+1/0) level of Mo_i in silicon, alone and with a neighbouring defect", "Capture at the (+1/0) level of interstitials in silicon", "Capture at the (+1/0) level of interstitial Mo, in several hosts"], "method": "Every value is calculated by DFT, and not measured, in our plane-wave PAW DFT code. Each is under its method's name: the screened hybrid HSE06; DD-r²SCAN, which is r²SCAN with a share of 1/ε∞ = 0.089 of unscreened exact exchange; the middle-range hybrid HISS; or plain r²SCAN, whose gap is too narrow. The cell has 216 sites, on r²SCAN's lattice, with a shifted 2×2×2 k-mesh and smooth cutoffs centred on 300 eV (HSE06 and HISS) and 450 eV (DD-r²SCAN and r²SCAN). Each charge's start came from a search of many sites, shapes and spins in r²SCAN and HSE06. HSE06 relaxed those starts. To find two states that a downhill path joins, one charge's structure is then given the other charge and relaxed. Each method relaxed both states at those spins, and followed each along the line through the minima, with closed shells kept unpolarised. Lower electronic states were searched for at both minima's structures, and not at the other points. The points take a looser SCF tolerance than the default, which moved a test's energy by under 0.2 meV. Where the carrier leaves its orbital on the defect, the difference of the two curves is extended as a straight line. Levels have Kumagai and Oba's correction (Phys. Rev. B 89, 195205), and count from that method's own band edges. Cross-sections follow Alkauskas, Yan and Van de Walle (Phys. Rev. B 90, 075202), on each method's anharmonic curves. All take HSE06's electron–phonon coupling with the bands within 26 meV of the edge, uncorrected for the cell's charge, and a point charge's Sommerfeld factor at HSE06's harmonic mean mass. That analysis is by our own code. There is no spin–orbit coupling, dispersion term, vibrational entropy or narrowing of the gap by vibrations.", "lab_check": {"result": "This kind missed most of the marks that were set before it was compared with measurements. Only its levels passed. The figures are HSE06's, mostly for Si, Ge and GaN, and no gate oxide or silicon nitride was checked.", "levels": "Passed in HSE06 and DD-r²SCAN, and missed in the other two. 55 of 57 were found, and missed by 0.13 eV on average (10% of the gap), and by up to 0.67. DD-r²SCAN's missed by 0.13, HISS's by 0.18 and r²SCAN's by 0.28. Differences within a host missed by 0.14 eV, which is 90% of their mean size, though those over 0.2 eV had the right sign in 93% of pairs. The only three in oxides (Ga₂O₃ and ZnO) were all about 0.4 eV too shallow (34 to 71% of their depth). HSE06's gaps of GaN and AlN are 8% too narrow, and the other hybrids' 5 to 16% too wide. Oxides' gaps may be further off.", "relaxation_energies": "Missed. 20 were too large by 0.17 eV on average (53% of the measured mean), as an offset and not a factor, and the other hybrids' were larger still. In GaN about 0.07 eV of that comes from how the measured ones are defined. Changes within a host were good to 28%, and those over 0.1 eV had the right sign in 96% of pairs. Ten phonon energies were 37% too low, largely as they leave out the ions beyond the cell.", "light": "Missed. All 16 energies were too low, by 0.45 eV on average (17%; DD-r²SCAN's missed by 12% and HISS's by 11%) and by up to 1.3 in ZnO, though changes over 0.2 eV within a host all had the right sign. Ten widths in GaN were within 11% on average, but their order was unreliable.", "cross_sections": "Missed badly. 30 of 44 got a value. The 16 that release under three times their relaxation energy were off by a median factor of 10, and by up to 10⁵. The other 14 were off by a median factor of about 6,000, and by up to 10¹⁰ or more, nearly all too low, as were all 7 at attractive centres.", "barriers": "Missed. The cross-sections' own had a value for only 11, which missed by 0.02 eV on average, or as much as their size. Of the 16 classical barriers on the curves, 8 were under 0.1 eV, and the rest were 0.12 to 2.3 eV. So a high barrier or a small cross-section here doesn't show that the real capture is slow."}, "known_error": "A random sample, of 69 levels of 25 defects, was repeated in HSE06 in a cell about twice as large, at one k-point. In gaps over 2 eV the levels moved by 0.3% of the gap on average, the relaxation energies by 1.5% of their mean and the barriers by 5% of theirs. In narrower gaps those were 1.3%, 7% and 27%, the last mostly in a few cases. Cross-sections typically moved under twofold, but at worst by over 10⁵ (in Ge). By the later, fuller set of those repeats, about one in nine distances between the minima, and one in seven Huang–Rhys factors, moved by 10% or more. Searching 26 crossings in all coordinates changed their barriers by about 20% of their mean, and lowered 5 by over 0.1 eV. In a small cell, VASP's HSE06 repeated 172 sums of the two relaxation energies to 0.3% of their mean in the wider gaps, and to 0.5% in the narrower. In one more it ended in another electronic state, and was 55% higher. A barrier that rests on an extended curve is rough. Searching 47 defects again, with three times the random moves, found a state that was over 0.1 eV lower at 5 of their 154 stable charges (3%), all in oxides.", "definitions": "Q is the mass-weighted distance along the straight line from the higher charge's minimum (x = 0) to the lower's (x = 1). A charge's relaxation energy is its energy at the other's structure above its own minimum. Its phonon energy is from the cell's curvature along Q about that minimum, and its Huang–Rhys factor counts the phonons in its relaxation. A barrier on the curves is the least classical energy at which the two states meet, with the carrier at its band's edge. Tunnelling or a crossing off the line can make a real activation energy far lower, and a repulsive centre's field adds to it. Marcus's is (released − λ)²/4λ, for the mean relaxation energy λ, where the two are within twofold. A capture is inverted if it releases more than the final charge's relaxation energy. Light's energies are vertical ones, between the level and that band's edge. They're given where they lie in the gap and both charges keep the carrier on the defect, and don't show that it glows. A width is at half height, for a Gaussian. It takes one vibration along the line for all those in the cell, and so is narrower than they would give wherever soft and stiff ones both take part. A cross-section is for direct capture by many phonons alone, into one final structure, and is the coefficient over √(3kT/m), with the density-of-states mass. It leaves out capture through excited or hydrogen-like states, other vibrations, Auger capture and light, so a real one can be far larger. The carrier is taken to be in its band, though many oxides trap holes by themselves. A host's atom between the sites, with an empty site beside it, has sometimes just swung aside by about 1 Å, with its bonds whole. A small v is a vacancy.", "notes_with_values_in_HSE06_unless_they_name_another_method": ["Some of these results are doubtful; see the notes after them."], "band_gap_eV": {"HSE06": 1.14, "DD-r²SCAN": 1.15, "HISS": 1.42, "r²SCAN": 0.77}, "level_above_valence_band_eV": {"HSE06": 0.3, "DD-r²SCAN": 0.28, "HISS": 0.52, "r²SCAN": 0.08}, "distance_between_the_minima_u½Å": {"HSE06": 1.02, "DD-r²SCAN": 0.97, "HISS": 1.05, "r²SCAN": 0.9}, "longest_move_of_an_atom_Å": {"HSE06": 0.07, "DD-r²SCAN": 0.07, "HISS": 0.08, "r²SCAN": 0.06}, "states": [{"charge": 1, "net_spin_μB": 1, "structure_in_HSE06": "One Mo lies between the sites, with 10 Si at 2.43 to 2.79 Å.", "relaxation_energy_eV": {"HSE06": 0.08, "DD-r²SCAN": 0.08, "HISS": 0.1, "r²SCAN": 0.06}, "phonon_energy_meV": {"HSE06": 25, "DD-r²SCAN": 25, "HISS": 26, "r²SCAN": 25}, "Huang_Rhys_factor": {"HSE06": 3.3, "DD-r²SCAN": 3.1, "HISS": 3.7, "r²SCAN": 2.4}}, {"charge": 0, "net_spin_μB": 0, "structure_in_HSE06": "One Mo lies between the sites, with 10 Si at 2.44 to 2.75 Å.", "relaxation_energy_eV": {"HSE06": 0.08, "DD-r²SCAN": 0.08, "HISS": 0.09, "r²SCAN": 0.07}, "phonon_energy_meV": {"HSE06": 27, "DD-r²SCAN": 27, "HISS": 28, "r²SCAN": 27}, "Huang_Rhys_factor": {"HSE06": 3.1, "DD-r²SCAN": 2.9, "HISS": 3.4, "r²SCAN": 2.5}}], "electron_capture": {"reaction": "Mo_i(+1) + e⁻ → Mo_i(0)", "centre": "attractive", "energy_released_eV": {"HSE06": 0.84, "DD-r²SCAN": 0.87, "HISS": 0.9, "r²SCAN": 0.7}, "barrier_rests_on_an_extended_curve_in": "DD-r²SCAN", "barrier_on_the_curves_eV": {"HSE06": "not found, as the level stops moving", "DD-r²SCAN": "over 2.5", "HISS": "not found, as the level stops moving", "r²SCAN": "not found, as too few points count"}, "Marcus's_barrier_eV": {"HSE06": 1.71, "DD-r²SCAN": 2.0, "HISS": 1.68, "r²SCAN": 1.58}, "emitted_light_eV": {"HSE06": 0.76, "DD-r²SCAN": 0.79, "HISS": 0.8, "r²SCAN": 0.63}, "its_width_at_0_K_eV": {"HSE06": 0.11, "DD-r²SCAN": 0.11, "HISS": 0.12, "r²SCAN": 0.1}, "absorbed_light_that_frees_the_carrier_eV": {"HSE06": 0.92, "DD-r²SCAN": 0.95, "HISS": 0.99, "r²SCAN": 0.76}, "doubts_on_the_cross_section": "An attractive centre often captures much faster through its hydrogen-like states.", "direct_multiphonon_cross_section_at_300_K_cm²": {"DD-r²SCAN": "under 1e-24"}, "in_HSE06": {"coupling_eV_per_u½Å": 0.029, "coupling_taken_at": "Mo_i(+1)", "Sommerfeld_factor_at_300_K": 7.4}}, "hole_capture": {"reaction": "Mo_i(0) + h⁺ → Mo_i(+1)", "centre": "neutral", "energy_released_eV": {"HSE06": 0.3, "DD-r²SCAN": 0.28, "HISS": 0.52, "r²SCAN": 0.08}, "barrier_rests_on_an_extended_curve_in": "HSE06, DD-r²SCAN, HISS and r²SCAN", "barrier_on_the_curves_eV": {"HSE06": 0.16, "DD-r²SCAN": 0.14, "HISS": 0.57, "r²SCAN": 0.0}, "Marcus's_barrier_eV": {"HSE06": 0.14, "DD-r²SCAN": 0.12, "HISS": 0.47, "r²SCAN": 0.0}, "emitted_light_eV": {"HSE06": 0.22, "DD-r²SCAN": 0.2, "HISS": 0.42}, "its_width_at_0_K_eV": {"HSE06": 0.11, "DD-r²SCAN": 0.11, "HISS": 0.12}, "absorbed_light_that_frees_the_carrier_eV": {"HSE06": 0.38, "DD-r²SCAN": 0.36, "HISS": 0.62, "r²SCAN": 0.14}, "doubts_on_the_cross_section": "In HSE06 the capture releases over three times its relaxation energy, where one vibration gives far too little, and other routes usually take over.", "direct_multiphonon_cross_section_at_300_K_cm²": {"HSE06": 1.5e-16, "DD-r²SCAN": 2.3e-16, "HISS": 1e-19, "r²SCAN": 3.1e-15}, "its_range_among_the_hybrids_in_decades": 3.4, "in_HSE06": {"coupling_eV_per_u½Å": 0.014, "coupling_taken_at": "Mo_i(+1)", "Sommerfeld_factor_at_300_K": 1.0, "coefficient_at_300_K_cm³_per_s": 2.4e-09, "cross_section_cm²": {"150 K": 6.1e-17, "450 K": 3e-16}, "its_activation_energy_near_300_K_eV": 0.04}}, "agreement_between_methods": {"the_level_lies": {"in the gap's lower half": "HSE06, DD-r²SCAN, HISS and r²SCAN"}, "the_electron's_capture_is": {"inverted": "HSE06, DD-r²SCAN, HISS and r²SCAN"}, "the_hole's_capture_is": {"inverted": "HSE06, DD-r²SCAN, HISS and r²SCAN"}, "range_of_λ_among_the_hybrids_as_percent_of_its_mean": 19}, "atoms_in_HSE06": {"orbital_that_takes_the_carrier": "By Löwdin's projections at x = 0.5 and one k-point, which can make like atoms differ, it has 40% on Mo1 (mostly d), 8% on Si6 (mostly p), 8% on Si7 (mostly p) and 8% on Si5 (mostly p), and 7% on the half of the atoms that is furthest from the defect.", "bonds_and_near_distances_that_change_most_Å_from_+1_to_0": ["Si4–Mo1 2.506 → 2.435", "Si5–Si3 2.462 → 2.399", "Si6–Si2 2.462 → 2.399", "Si7–Si1 2.461 → 2.399", "Si10–Mo1 2.787 → 2.749", "Si9–Mo1 2.787 → 2.749"], "columns": "atom | place at x = 0, in Å from the defect's middle | move to x = 1, in Å | moments at x = 0 and 1, in μB", "nearest_atoms": ["Mo1 | 0.00 0.00 0.00 | 0.00 0.00 0.00 | 0.47 0.00", "Si1 | -1.36 -1.43 -1.43 | -0.04 0.02 0.02 | 0.03 0.00", "Si2 | 1.43 1.36 -1.43 | -0.02 0.04 0.02 | 0.03 0.00", "Si3 | 1.43 -1.43 1.36 | -0.02 0.02 0.04 | 0.03 0.00", "Si4 | -1.45 1.45 1.45 | 0.04 -0.04 -0.04 | 0.02 0.00", "Si5 | -0.03 0.03 2.72 | 0.03 -0.03 0.03 | 0.06 0.00", "Si6 | -0.03 2.72 0.03 | 0.03 0.02 -0.03 | 0.06 0.00", "Si7 | -2.73 0.03 0.03 | -0.02 -0.03 -0.03 | 0.06 0.00", "Si8 | 2.79 0.00 -0.01 | -0.04 0.00 0.00 | 0.01 0.00", "Si9 | 0.01 -2.79 0.00 | 0.00 0.04 0.00 | 0.01 0.00", "Si10 | 0.00 0.00 -2.79 | 0.00 0.00 0.04 | 0.01 0.00", "Si11 | -2.79 2.79 2.79 | 0.04 -0.04 -0.04 | 0.04 0.00"]}, "curves_in_HSE06": {"columns": "x | Q in u½Å | the cell's energy in eV above its own minimum, of Mo_i(+1) | of Mo_i(0). Brackets mark a point that the curve leaves out, as one charge's electrons are changing their state there or before it, and a dash one that wasn't obtained.", "points": ["-6.89 | -7.05 | 2.597 | (3.025)", "-4.81 | -4.92 | 1.367 | 1.874", "-2.94 | -3.01 | 0.563 | 1.005", "-1.32 | -1.36 | 0.126 | 0.402", "0.00 | 0.00 | 0.000 | 0.083", "0.25 | 0.26 | 0.005 | 0.048", "0.50 | 0.51 | 0.020 | 0.022", "0.75 | 0.77 | 0.046 | 0.006", "1.00 | 1.02 | 0.083 | 0.000", "2.26 | 2.31 | (0.208) | 0.159", "3.41 | 3.48 | – | 0.633", "4.47 | 4.58 | – | 1.430", "5.53 | 5.66 | – | 2.633"]}, "host_crystal": {"primitive_cell_Å": ["0.0000 2.7221 -2.7221", "-2.7221 -2.7221 0.0000", "0.0000 2.7221 2.7221"], "supercell_matrix": [[-3, -6, -3], [-3, 0, 3], [-3, 0, -3]], "nearest_image_Å": 16.3, "means_over_directions_in_HSE06": {"optical_permittivity": 11.22, "static_permittivity": 11.2}, "masses_of_one_band_and_valley_in_HSE06": {"electron": {"density_of_states": 0.32, "harmonic_mean": 0.26}, "hole": {"density_of_states": 0.57, "harmonic_mean": 0.22}}}, "notes_on_the_results": {"notes_with_values_in_HSE06_unless_they_name_another_method": ["In HSE06 and HISS the level stops moving along the line before it reaches the conduction band. An excited state, which an extended curve may follow, or other motions could still take it there, so this doesn't show that electrons are captured slowly.", "In r²SCAN the curves leave out one or more points at or between the minima, from where the energy or slope breaks from their trend, so barriers beyond that are less sure."]}, "run_times": ["HSE06 relaxation and search for lower electronic states in our DFT code, 3 runs (217 atoms): 34 to 47 s each on one H200.", "HSE06 in our DFT code: both charges' relaxations, the points of both curves, and the searches for lower electronic states (217 atoms): 286 s on one H200.", "HSE06 relaxation of the perfect supercell, and band edges in the primitive cell, in our DFT code (216 atoms): 23 s on one H200.", "HSE06 electron–phonon couplings with the band edges in our DFT code (217 atoms): 155 s on one H200.", "DD-r²SCAN in our DFT code: both charges' relaxations, the points of both curves, and the searches for lower electronic states (217 atoms): 750 s on one H200.", "DD-r²SCAN relaxation of the perfect supercell, and band edges in the primitive cell, in our DFT code (216 atoms): 22 s on one H200.", "HISS in our DFT code: both charges' relaxations, the points of both curves, and the searches for lower electronic states (217 atoms): 383 s on one H200.", "HISS relaxation of the perfect supercell, and band edges in the primitive cell, in our DFT code (216 atoms): 29 s on one H100.", "r²SCAN in our DFT code: both charges' relaxations, the points of both curves, and the searches for lower electronic states (217 atoms): 1,963 s on 32 vCPUs (AMD EPYC).", "r²SCAN relaxation of the perfect supercell, and band edges in the primitive cell, in our DFT code (216 atoms): 46 s on 32 vCPUs (AMD EPYC)."]}